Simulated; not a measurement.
{"formula": "Cu2HgGeS4", "space_group": "I-42m", "property": "effective masses", "method": {"name": "r²SCAN without spin–orbit coupling or phonons, as the bare bands' conductivity masses, averaged over each edge's carriers at 300 K", "program": "The DFT code and BoltzTraP2 26.3.1"}, "notes": ["A carrier's mass is the harmonic mean over directions.", "The distance to the next band is the least at one k-point, among the states within 0.1 eV of the edge.", "A density-of-states mass gives the effective density of states at 300 K, and can lie under the conductivity mass where a band isn't parabolic.", "The remaining notes are on the crystal's structure and ground state.", "The ground state's two gaps alone don't show whether spin–orbit coupling has inverted the bands.", "r²SCAN puts Cu's and Ag's filled d levels too high, so such a compound's gap is typically 0.6 to 1.1 eV too narrow, and can close."], "caution": "Some of these results are doubtful; see the notes after them.", "values": {"electron_mass_mₑ": 0.1, "electron_masses_by_direction_mₑ": {"in the ab plane": 0.11, "along c": 0.095}, "electron_density_of_states_mass_mₑ": 0.091, "effective_density_of_conduction_states_at_300_K_per_cm3": 6.9e+17, "conduction_bottom_at": "Γ", "distance_to_the_next_conduction_band_eV": 1.95, "hole_mass_mₑ": 0.84, "hole_masses_by_direction_mₑ": {"in the ab plane": 0.84, "along c": 0.86}, "hole_density_of_states_mass_mₑ": 1.5, "effective_density_of_valence_states_at_300_K_per_cm3": 4.4e+19, "valence_top_at": "Γ", "distance_to_the_next_valence_band_eV": 0.0}, "structure": {"cell": {"a": 5.507, "c": 10.494}, "sites": [["Cu", "4d", 0, 0.5, 0.25], ["Hg", "2a", 0, 0, 0], ["Ge", "2b", 0, 0, 0.5], ["S", "8i", 0.2251, 0.2251, 0.365]], "relaxed_in": "r²SCAN", "starting_structure": "a measured one from the Crystallography Open Database"}, "ground_state": {"method": "r²SCAN", "program": "dft", "energy_above_hull_meV_per_atom": 0, "magnetic_order": "none"}, "notes_on_the_results": {"notes": ["The gap of these bands, 0.31 eV, is well under HSE06's with spin–orbit coupling, 1.08, so a light band's mass is probably too light."], "on_the_method": {"known_error": "These bands' gap is far from HSE06's, which our tests don't cover, and a light band's mass can then be off by a factor of two or more."}}, "run_times": {"this_property": ["r²SCAN single point with band energies, 3 runs (8 atoms, 147 k-points): from 10 s (bands at 46 k-points) to 24 s (bands at 152 k-points) on 4 vCPUs, summing to 54 s.", "r²SCAN single point with band energies, 3 runs (8 atoms, 147 k-points): from 14 s to 17 s (both of those: bands at 320 k-points) on 16 vCPUs, summing to 47 s.", "BoltzTraP2, band interpolation and Boltzmann transport (8 atoms, 4 bands, 509 irreducible k-points): 25 s on 4 vCPUs (AMD EPYC).", "Together these used 18 vCPU-minutes."]}}